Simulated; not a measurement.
{"material": "amorphous SiO₂/largely crystalline HfO₂ with an oxide layer of 75% In and 25% La", "family": "dipole layers between amorphous silica and largely crystalline hafnia", "design": {"dopant": "La", "codopant": "In", "share": 75}, "added_cations_1e14_per_cm2": {"In": 5.44, "La": 1.81}, "method": "Learned potentials made this structure. NEP89 quenched the two films, and PET-MAD relaxed them, and then, with every mass set to 25 u, melted the middle of the stack at 5000 K, held it at 3200 K for 4.5 ps, cooled it to 1400 K in 9 ps and then to 100 K, and relaxed it. r²SCAN at 500 eV (PAW, Γ point, dipole correction) then relaxed it for up to 12 steps, towards 0.12 eV/Å. Atoms tagged 0 stayed where the potentials put them, and those tagged 2 moved as one body. The undoped stacks' and crystalline oxides' values were calculated beforehand in the DFT code, with the same PAW files. A threshold shift is the vacuum step of a blank, which is the same stack with a layer of HfO₂, less this stack's.", "check_against_measurements": "This method missed its check: for six elements, differences between mean shifts were 0.32 V off, where 0.25 was allowed and predicting no change gives 0.44. That supports a large change's direction, and not its size. The other quantities are unchecked. No measured shift was compared for In.", "limits": "There is no silicon channel, gate metal or fixed charge, and the layer was put at the interface by hand. The potentials have no explicit long-range electrostatics. PET-MAD's energies favour large dipoles more than r²SCAN's do, so it probably exaggerates differences between layers. The slab's free faces can set its gap. The melt's height is fixed by an assumed volume for each oxide, which the added thickness mostly repeats.", "note": "This is one small glass. Its step scatters from glass to glass by 0.6 to 1.2 V, depending on the layer, so only the mean of many is a prediction. A state's shares are as the DFT code divides it among the atoms, and another division would give other shares.", "zero_of_the_shifts": "The blank only adds HfO₂ to HfO₂, which should shift nothing, yet its vacuum step lies 0.26 ± 0.05 V from that of the stack with no layer, for an unknown cause. So the zero of these shifts is unsure by about that much, and those from the blank were mostly more negative than the measured ones. This layer's mean shift is negative from the blank and positive from the stack with no layer, so the calculation doesn't show which way it moves a threshold.", "threshold_shift_of_all_cells_V": {"mean": -0.252, "standard_error": 0.069, "cells": 127, "mean_from_the_stack_with_no_layer": 0.016}, "r2SCAN": {"vacuum_step_hafnia_less_silica_eV": -1.715, "slab_gap_eV": 2.731, "highest_filled_state_shares": {"O": 0.95, "Si": 0.0, "Hf": 0.05, "In": 0.0, "La": 0.0}, "lowest_empty_state_shares": {"O": 0.54, "Si": 0.02, "Hf": 0.05, "In": 0.38, "La": 0.01}, "threshold_shift_V": 0.04, "largest_force_left_eV_per_angstrom": 0.112, "dopants": {"In": {"effective_coordination_number": 4.46, "oxygen_bond_angstrom": 2.117, "share_of_its_oxygens_on_Si": 0.39, "share_of_its_oxygens_on_Hf": 0.65}, "La": {"effective_coordination_number": 4.08, "oxygen_bond_angstrom": 2.355, "share_of_its_oxygens_on_Si": 0.6, "share_of_its_oxygens_on_Hf": 0.5}}, "Si_O_Si_bridges": 40, "oxygens_on_one_Si": 16, "O_O_bonds": 0}, "structure_from_the_learned_potentials": {"cell_angstrom": [10.5, 10.5, 29.0], "elements": "O O O Si O O O Si Si Si O O O O Si O O O O O O O O O O Si Si O O O Si Si O Si O O Si O O O Si Si Si O Si O O Si O O O O O O O O Si O Si O O Si Si O Si O Si Si O Si O O O Hf O O Hf O O Hf O O O Hf O O Hf Hf Hf O O Hf Hf O O O Hf Hf O O O O O O O Hf O Hf Hf Hf O O O O O O O Hf O O Hf O O Hf O Hf O O O Hf Hf O Hf O O O O O O O O Hf Hf O O O In O In O La O In O O O O O In O La In O In", "tags": "10011101101011011000001010011010111000100000101001110010001011000011011122122111111212222111221121222212211112121222111122112111111121211222212111111111111111111111", "positions_angstrom": [[8.267, 8.229, 14.424], [8.244, 7.063, 5.04], [1.873, 1.411, 6.859], [1.781, 3.2, 14.216], [1.992, 3.419, 12.623], [1.916, 6.304, 10.166], [1.326, 9.439, 7.129], [8.712, 6.201, 10.911], [9.908, 2.543, 9.566], [7.905, 9.722, 8.336], [5.056, 1.258, 15.852], [9.821, 8.393, 6.318], [9.791, 7.471, 10.923], [1.938, 1.706, 14.715], [4.308, 3.884, 6.249], [2.592, 1.278, 11.264], [5.782, 3.4, 9.99], [9.495, 9.501, 8.665], [7.973, 9.884, 5.125], [5.726, 4.216, 5.525], [7.394, 2.097, 5.393], [3.8, 10.243, 7.354], [8.281, 2.706, 12.75], [7.485, 3.846, 7.442], [7.911, 6.018, 9.486], [7.238, 3.66, 5.829], [0.405, 1.994, 6.609], [0.831, 2.904, 10.229], [8.734, 5.51, 15.338], [1.698, 5.361, 7.596], [6.229, 9.977, 10.988], [2.68, 9.256, 7.976], [3.287, 3.747, 10.394], [3.079, 10.286, 10.885], [9.193, 1.469, 10.595], [7.784, 0.582, 7.455], [1.443, 4.853, 6.065], [3.001, 4.612, 5.554], [7.562, 2.318, 16.286], [8.394, 4.509, 5.05], [8.338, 4.94, 8.3], [3.43, 1.327, 7.249], [1.965, 6.646, 8.535], [0.536, 7.417, 8.592], [9.143, 9.695, 14.465], [4.382, 4.26, 7.853], [9.046, 3.889, 9.343], [0.031, 8.687, 7.721], [7.431, 8.528, 7.297], [2.416, 9.736, 9.497], [4.68, 10.332, 10.749], [6.477, 8.584, 11.681], [0.649, 3.451, 5.972], [0.347, 5.81, 5.262], [6.932, 9.851, 9.548], [4.195, 2.248, 6.162], [9.213, 5.822, 5.577], [9.158, 5.789, 7.204], [5.986, 2.551, 15.88], [9.852, 1.128, 5.729], [6.894, 0.783, 11.73], [2.163, 2.815, 11.114], [8.248, 0.815, 5.901], [3.086, 7.684, 7.916], [8.273, 8.459, 5.882], [10.147, 2.132, 8.004], [0.598, 6.439, 11.143], [4.385, 3.341, 9.231], [3.798, 1.894, 8.721], [8.434, 1.259, 12.071], [2.607, 9.285, 12.035], [7.712, 5.985, 12.169], [9.214, 1.056, 21.684], [5.29, 9.892, 22.385], [10.117, 5.76, 19.809], [4.016, 2.75, 23.582], [5.489, 6.213, 22.072], [2.798, 4.204, 15.06], [9.6, 7.922, 21.2], [4.566, 0.737, 19.444], [7.567, 3.989, 18.782], [0.012, 4.208, 17.47], [1.136, 6.569, 12.675], [2.909, 7.776, 23.329], [2.076, 6.457, 20.569], [1.122, 4.426, 21.889], [5.383, 2.68, 22.042], [7.843, 1.013, 23.22], [0.452, 6.422, 21.872], [0.11, 9.771, 19.677], [1.041, 0.131, 17.079], [8.033, 0.314, 17.738], [2.669, 4.429, 23.191], [3.47, 9.73, 23.777], [9.051, 3.788, 21.341], [5.374, 6.08, 19.731], [0.051, 2.624, 22.149], [4.827, 8.123, 16.269], [6.089, 8.161, 22.874], [6.938, 6.0, 23.569], [3.876, 4.333, 21.546], [6.404, 4.398, 21.665], [6.161, 6.448, 15.776], [8.803, 9.534, 23.182], [1.215, 8.371, 22.419], [9.685, 7.705, 19.073], [3.204, 4.671, 18.273], [4.77, 5.063, 15.109], [9.456, 3.849, 19.278], [8.064, 7.635, 22.744], [3.065, 1.472, 18.211], [9.212, 2.683, 23.702], [5.035, 8.485, 14.317], [1.538, 2.759, 23.754], [1.64, 6.184, 23.633], [1.193, 0.767, 22.214], [6.185, 0.733, 18.301], [6.424, 7.979, 19.232], [9.447, 1.609, 18.456], [4.422, 8.048, 18.319], [10.301, 9.863, 21.62], [3.943, 7.803, 21.67], [8.128, 9.234, 19.123], [5.623, 4.295, 18.869], [6.227, 0.07, 23.96], [7.977, 7.207, 16.342], [5.396, 9.474, 20.279], [2.694, 10.033, 19.702], [1.056, 6.749, 15.529], [2.978, 8.066, 19.672], [1.098, 0.86, 18.886], [5.05, 5.781, 13.298], [7.976, 4.326, 23.067], [9.637, 8.196, 17.065], [6.506, 0.952, 21.655], [1.37, 7.75, 18.326], [0.262, 3.807, 14.544], [6.737, 2.765, 23.55], [9.368, 6.059, 23.079], [3.893, 0.954, 21.706], [4.094, 6.041, 23.591], [1.004, 8.696, 16.441], [2.769, 1.149, 23.353], [0.835, 2.716, 19.979], [7.188, 7.179, 21.004], [5.036, 2.684, 19.911], [10.304, 5.852, 14.066], [3.63, 6.504, 16.018], [2.307, 4.394, 20.034], [8.623, 10.428, 15.822], [6.41, 3.814, 12.105], [5.823, 3.373, 14.458], [9.196, 3.522, 15.971], [0.196, 9.2, 14.639], [6.637, 8.644, 17.075], [10.02, 5.181, 11.27], [9.025, 0.107, 13.098], [5.41, 3.81, 16.858], [3.052, 0.875, 16.176], [7.979, 6.736, 18.316], [2.859, 7.942, 13.646], [1.893, 5.316, 16.811], [3.016, 9.213, 15.927], [6.524, 7.427, 13.283]]}, "structure_after_r2SCAN": {"cell_angstrom": [10.5, 10.5, 29.0], "elements": "O O O Si O O O Si Si Si O O O O Si O O O O O O O O O O Si Si O O O Si Si O Si O O Si O O O Si Si Si O Si O O Si O O O O O O O O Si O Si O O Si Si O Si O Si Si O Si O O O Hf O O Hf O O Hf O O O Hf O O Hf Hf Hf O O Hf Hf O O O Hf Hf O O O O O O O Hf O Hf Hf Hf O O O O O O O Hf O O Hf O O Hf O Hf O O O Hf Hf O Hf O O O O O O O O Hf Hf O O O In O In O La O In O O O O O In O La In O In", "tags": "10011101101011011000001010011010111000100000101001110010001011000011011122122111111212222111221121222212211112121222111122112111111121211222212111111111111111111111", "positions_angstrom": [[8.429, 8.241, 14.325], [8.244, 7.063, 5.04], [1.873, 1.411, 6.859], [1.87, 3.303, 14.118], [2.032, 3.531, 12.527], [1.984, 6.358, 10.16], [1.326, 9.439, 7.129], [8.787, 6.266, 10.857], [9.955, 2.585, 9.546], [7.905, 9.722, 8.336], [5.187, 1.289, 15.678], [9.821, 8.393, 6.318], [9.838, 7.554, 10.92], [2.022, 1.806, 14.606], [4.308, 3.884, 6.249], [2.532, 1.326, 11.234], [5.855, 3.348, 9.922], [9.495, 9.501, 8.665], [7.973, 9.884, 5.125], [5.726, 4.216, 5.525], [7.394, 2.097, 5.393], [3.8, 10.243, 7.354], [8.398, 2.73, 12.725], [7.485, 3.846, 7.442], [7.935, 6.052, 9.47], [7.238, 3.66, 5.829], [0.405, 1.994, 6.609], [0.891, 3.024, 10.129], [8.816, 5.539, 15.308], [1.698, 5.361, 7.596], [6.242, 10.067, 10.969], [2.68, 9.256, 7.976], [3.374, 3.774, 10.371], [3.098, 10.359, 10.873], [9.315, 1.487, 10.579], [7.784, 0.582, 7.455], [1.443, 4.853, 6.065], [3.001, 4.612, 5.554], [7.687, 2.333, 16.126], [8.394, 4.509, 5.05], [8.338, 4.94, 8.3], [3.43, 1.327, 7.249], [1.965, 6.646, 8.535], [0.536, 7.417, 8.592], [9.286, 9.713, 14.356], [4.382, 4.26, 7.853], [9.02, 3.884, 9.347], [0.031, 8.687, 7.721], [7.431, 8.528, 7.297], [2.452, 9.748, 9.5], [4.703, 10.49, 10.766], [6.451, 8.655, 11.634], [0.649, 3.451, 5.972], [0.347, 5.81, 5.262], [6.911, 9.891, 9.521], [4.195, 2.248, 6.162], [9.213, 5.822, 5.577], [9.158, 5.789, 7.204], [6.116, 2.582, 15.728], [9.852, 1.128, 5.729], [6.982, 0.846, 11.687], [2.196, 2.882, 11.045], [8.248, 0.815, 5.901], [3.086, 7.684, 7.916], [8.273, 8.459, 5.882], [10.147, 2.132, 8.004], [0.646, 6.51, 11.102], [4.437, 3.324, 9.206], [3.798, 1.894, 8.721], [8.533, 1.29, 12.03], [2.689, 9.34, 12.029], [7.836, 6.043, 12.148], [9.385, 1.146, 21.536], [5.461, 9.983, 22.236], [10.29, 5.847, 19.67], [4.187, 2.84, 23.434], [5.66, 6.304, 21.924], [2.927, 4.288, 14.935], [9.771, 8.015, 21.054], [4.715, 0.826, 19.29], [7.714, 4.073, 18.626], [0.173, 4.282, 17.352], [1.182, 6.616, 12.627], [3.081, 7.866, 23.18], [2.255, 6.536, 20.439], [1.293, 4.516, 21.741], [5.554, 2.77, 21.894], [8.015, 1.104, 23.072], [0.623, 6.513, 21.724], [0.27, 9.882, 19.533], [1.176, 0.204, 16.932], [8.169, 0.396, 17.587], [2.841, 4.519, 23.043], [3.642, 9.821, 23.629], [9.215, 3.873, 21.19], [5.538, 6.163, 19.573], [0.222, 2.714, 22.0], [4.962, 8.193, 16.163], [6.26, 8.252, 22.725], [7.109, 6.091, 23.421], [4.047, 4.424, 21.398], [6.575, 4.489, 21.517], [6.28, 6.503, 15.702], [8.975, 9.625, 23.034], [1.386, 8.461, 22.271], [9.848, 7.79, 18.938], [3.387, 4.727, 18.125], [4.906, 5.113, 15.017], [9.599, 3.937, 19.132], [8.236, 7.725, 22.595], [3.224, 1.542, 18.037], [9.383, 2.773, 23.553], [5.188, 8.557, 14.228], [1.71, 2.849, 23.606], [1.811, 6.275, 23.485], [1.365, 0.858, 22.065], [6.311, 0.793, 18.138], [6.576, 8.083, 19.106], [9.586, 1.726, 18.27], [4.564, 8.159, 18.207], [10.472, 9.954, 21.472], [4.114, 7.894, 21.522], [8.29, 9.335, 18.98], [5.763, 4.373, 18.718], [6.398, 0.16, 23.811], [8.106, 7.259, 16.26], [5.564, 9.574, 20.147], [2.847, 10.136, 19.572], [1.206, 6.819, 15.426], [3.119, 8.167, 19.546], [1.261, 0.951, 18.724], [5.146, 5.853, 13.217], [8.147, 4.417, 22.919], [9.79, 8.244, 16.934], [6.678, 1.042, 21.507], [1.522, 7.842, 18.214], [0.372, 3.925, 14.474], [6.908, 2.856, 23.402], [9.539, 6.15, 22.931], [4.064, 1.044, 21.558], [4.266, 6.132, 23.443], [1.148, 8.765, 16.305], [2.94, 1.24, 23.204], [1.0, 2.798, 19.837], [7.351, 7.278, 20.856], [5.209, 2.76, 19.761], [10.354, 5.975, 14.035], [3.763, 6.572, 15.896], [2.469, 4.484, 19.884], [8.773, 10.456, 15.704], [6.54, 3.845, 12.001], [5.933, 3.422, 14.32], [9.331, 3.542, 15.882], [0.338, 9.235, 14.516], [6.783, 8.715, 16.956], [10.094, 5.244, 11.122], [9.128, 0.108, 12.999], [5.564, 3.835, 16.719], [3.186, 0.928, 15.995], [8.136, 6.82, 18.222], [3.038, 7.876, 13.524], [2.035, 5.379, 16.694], [3.158, 9.268, 15.797], [6.655, 7.481, 13.213]]}, "run_times": ["melt and quench of 2 cells with the learned potential PET-MAD, 64 runs (164 atoms): 2,007 to 5,425 s each on 4 vCPUs (AMD EPYC, Intel Xeon).", "r²SCAN relaxation, 127 runs (164 atoms): 134 to 1,088 s each on 16 vCPUs (AMD EPYC, Intel Xeon).", "HSE06 single point, 4 runs (164 atoms): 428 to 749 s each on 16 vCPUs (AMD EPYC)."]}